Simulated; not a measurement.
{"formula": "Ca2YSbO6", "space_group": "R3", "property": "spin–orbit splittings at the band edges", "method": {"name": "r²SCAN with spin–orbit coupling", "program": "dft", "known_error": "In our tests on 11 semiconductors with no atom heavier than tellurium, r²SCAN's split-off energies were typically 5% under the measured ones (in Carrier and Wei, arXiv:cond-mat/0403409), while its gaps are usually too narrow, and its spin splittings have had only one test against measurement (Sakano et al., arXiv:1205.3005)."}, "notes": ["The bands, and so the gap, were made self-consistent with spin–orbit coupling, with no atom moved.", "Coordinates of k are in the reciprocal axes of the conventional cell.", "The remaining notes are on the crystal's structure and ground state.", "The gap in r²SCAN is typically 20 to 30% too narrow, by our tests."], "structure": {"cell": {"a": 5.688, "c": 14.411}, "sites": [["Ca", "3a", 0, 0, 0], ["Ca", "3a", 0, 0, 0.4979], ["Y", "3a", 0, 0, 0.2253], ["Sb", "3a", 0, 0, 0.7195], ["O", "9b", 0.0085, 0.4051, 0.4576], ["O", "9b", 0.0816, 0.711, 0.2993]], "relaxed_in": "r²SCAN", "starting_structure": "a calculated one from the Alexandria database"}, "values": {"r²SCAN_gap_without_the_coupling_eV": 4.6, "r²SCAN_gap_with_the_coupling_eV": 4.6, "valence_top_at": "zone-boundary point k = (0.5, 0, 0.5)", "conduction_bottom_at": "Γ", "valence_spin_splitting_meV": 0, "valence_spin_splitting_coefficient_α_eV_Å": "under 0.05", "conduction_spin_splitting_meV": 0, "conduction_spin_splitting_coefficient_α_eV_Å": "under 0.05"}, "ground_state": {"method": "r²SCAN", "program": "dft", "energy_above_hull_meV_per_atom": 22, "magnetic_order": "none"}, "notes_on_the_results": {"notes": ["Without the coupling, neither edge is a threefold level that lies clear of the other bands, so no split-off energy is given.", "Spins at the valence edge: the band's two branches lie within 1 meV of each other. Near the zone-boundary point k = (0.5, 0, 0.5) they have no splitting that is linear in k, or one with a coefficient under 0.05 eV Å. The fit gives about 0.040, which is too small to be resolved here.", "Spins at the conduction edge: the band's two branches lie within 1 meV of each other. Near Γ they have no splitting that is linear in k, or one with a coefficient under 0.05 eV Å. The fit gives about 0.007, which is too small to be resolved here.", "The remaining notes are on the crystal's structure and ground state.", "The crystal lies 22 meV per atom above another structure of this formula, one from our own calculations in space group P2_1/c."]}, "run_times": {"this_property": ["r²SCAN+SOC single point with band energies (10 atoms, 4×4×4 k-mesh, with a search for the band edges over many further k-points): 13 s on 16 vCPUs (AMD EPYC)."]}}